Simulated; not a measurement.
{"subject": "Segregation of Cu to the coincidence interface of Ru(0001) with β-Si3N4(0001)", "series": ["Guests at the coincidence interface of Ru(0001) with β-Si3N4(0001), in which the guest changes", "Cu at the interfaces of Ru (hcp), in which the other material or the faces that meet changes"], "method": "Plane-wave PAW r²SCAN, at a cutoff of 510 eV, with no spin–orbit coupling, zero-point energy or entropy. The periodic cell has 318 sites and one guest for every 1.58 nm² of the interface, 13.5 Å from its images. Its size is fixed, and its second interface, whose atoms are held, is 12.5 Å away across the Ru. The learned potential PET-MAD proposed forms at the interface from 33 starts. r²SCAN relaxed 7 of those forms, mostly the likeliest to be lowest. The perfect crystal, in a cell of 96 sites, was searched likewise. The starts had the guest both on sites and in holes, and an atom that it replaces goes to the perfect crystal. A guest beside a vacancy wasn't tried, and a large one may lie lower there. Nor was it tried on the sites of the Si3N4 or inside that, where it may lie lower. Relaxations ran to 0.015 eV/Å, looser than the program's default, on 2 k-points with a Gaussian smearing of 0.25 eV. Each energy is a single point on 16 k-points, at a smearing of 0.15 eV, with a search for lower electronic states, extrapolated to no smearing. In those the program solves a few k-points and interpolates to the rest, which isn't its default, and the search's trials take a coarser mesh. The other cells' meshes are about as dense. The other methods are such single points on r²SCAN's lowest structures, scaled to their own volume of Ru: PBEsol (480 eV, lengths × 0.9954) and RPBE (480 eV, lengths × 1.0116). Neighbours are an element's atoms up to 1.25 times as far as its nearest. A segregation energy is a form's energy less that of the guest's lowest form in the perfect crystal, so a negative one means that the interface binds it. Whether the guest would dissolve or precipitate isn't tested.", "known_errors": "In our tests on 6 cases at interfaces, twice the area moved the lowest segregation energy by 0.04 eV on average (8% of the mean size, and at most 0.11 eV), and the change in the work of separation by 0.07 eV on average (8% of the mean size, and at most 0.18 eV). Harder searches on other potentials found a form over 0.05 eV lower, in the bulk or at the interface, in none of 20 random cases, and on the faces in 4 of 20. None of those tests had a compound wire or SiO2. ", "lab_check": "Too few measurements could be compared to pass or fail our segregation energies at interfaces. Against the only one, a loosely measured enthalpy at Al's interface with Al₂O₃, r²SCAN bound the guest too weakly, by 57% of the measured size.", "clean_interface": {"method": "r²SCAN", "surface_cells_of_wire_and_partner": [25, 3], "angle_between_their_shortest_lattice_vectors_deg": 30.0, "wire_strain_percent": 0, "partner_principal_strains_percent": [2.6, 2.6], "wire_thickness_A": 12.5, "partner_thickness_A": 12.0, "wire_atoms_in_a_full_layer": 25, "wire_atoms_added_at_the_interface": 0, "wires_outer_layers": [{"atoms": 25, "spacing_from_the_partners_first_layer_A": 2.01}], "pairs_across_the_interface": {"Ru-N": {"shortest_A": 2.09, "within_2.6_A": {"pairs_per_nm2": 11.4, "mean_A": 2.26}}, "Ru-Si": {"shortest_A": 2.3, "within_3.08_A": {"pairs_per_nm2": 17.1, "mean_A": 2.69}}}, "work_of_separation_J_m2": 2.63, "work_of_parting_one_layer_within_the_wire_J_m2": 5.14, "found_by": "learned potentials' searches over translations and the number of the wire's atoms, with the lowest forms relaxed in r²SCAN. The orientation and termination were chosen, and the interface was kept sharp."}, "in_the_perfect_crystal": [{"form": "in place of Ru", "r²SCAN": {"site_without_the_guest": {"neighbours": "12 Ru at a mean 2.67 Å", "Voronoi_volume_A3": 13.5}, "guest_to_neighbours_A": {"Ru": [2.65, 2.65, 2.65, 2.65, 2.65, 2.65, 2.71, 2.71, 2.71, 2.71, 2.71, 2.71]}, "guest_Voronoi_volume_A3": 13.6, "largest_move_of_the_host_A": 0.02, "guest_Bader_charge_e": 0.07}}], "at_the_interface": [{"form": "in place of Ru, 1.0 Å from the plane (the roomiest site)", "such_places_per_nm2": 1.89, "r²SCAN": {"site_without_the_guest": {"neighbours": "9 Ru at a mean 2.66 Å, 4 N at a mean 3.35 Å and 2 Si at a mean 3.29 Å", "Voronoi_volume_A3": 15.1}, "guest_to_neighbours_A": {"Ru": [2.59, 2.62, 2.65, 2.65, 2.69, 2.7, 2.71, 2.71, 2.75], "Si": [2.91, 3.48], "N": [3.01, 3.08, 3.58, 3.6, 3.74]}, "guest_Voronoi_volume_A3": 15.2, "largest_move_of_the_host_A": 0.06, "guest_Bader_charge_e": 0.13}}, {"form": "in place of Ru, 1.0 Å from the plane", "such_places_per_nm2": 0.63, "r²SCAN": {"site_without_the_guest": {"neighbours": "9 Ru at a mean 2.62 Å and 4 N at a mean 3.22 Å", "Voronoi_volume_A3": 15.0}, "guest_to_neighbours_A": {"Ru": [2.59, 2.6, 2.6, 2.63, 2.63, 2.63, 2.7, 2.71, 2.71], "N": [3.14, 3.14, 3.14, 3.22]}, "guest_Voronoi_volume_A3": 15.2, "largest_move_of_the_host_A": 0.05, "guest_Bader_charge_e": 0.13}}, {"form": "in place of Ru, 1.2 Å from the plane", "such_places_per_nm2": 1.89, "r²SCAN": {"site_without_the_guest": {"neighbours": "1 Si at a mean 2.30 Å, 9 Ru at a mean 2.63 Å and 5 N at a mean 3.41 Å", "Voronoi_volume_A3": 13.3}, "guest_to_neighbours_A": {"Si": [2.22], "Ru": [2.53, 2.54, 2.62, 2.62, 2.63, 2.64, 2.68, 2.69, 2.89], "N": [3.0, 3.21, 3.23, 3.53]}, "guest_Voronoi_volume_A3": 13.3, "largest_move_of_the_host_A": 0.05, "guest_Bader_charge_e": -0.25}}, {"form": "in place of Ru, 1.0 Å from the plane", "such_places_per_nm2": 1.89, "r²SCAN": {"site_without_the_guest": {"neighbours": "1 N at a mean 2.49 Å, 9 Ru at a mean 2.68 Å and 1 Si at a mean 2.62 Å", "Voronoi_volume_A3": 14.9}, "guest_to_neighbours_A": {"Ru": [2.59, 2.61, 2.63, 2.63, 2.68, 2.71, 2.73, 2.76, 2.77], "Si": [2.62], "N": [2.73, 3.31]}, "guest_Voronoi_volume_A3": 15.3, "largest_move_of_the_host_A": 0.2, "guest_Bader_charge_e": 0.11}}, {"form": "in place of Ru, 0.9 Å from the plane", "such_places_per_nm2": 1.89, "r²SCAN": {"site_without_the_guest": {"neighbours": "2 N at a mean 2.61 Å, 2 Si at a mean 2.66 Å and 9 Ru at a mean 2.70 Å", "Voronoi_volume_A3": 13.4}, "guest_to_neighbours_A": {"Si": [2.5, 2.91], "Ru": [2.55, 2.6, 2.62, 2.66, 2.67, 2.67, 2.69, 2.77, 2.9], "N": [2.67, 2.78]}, "guest_Voronoi_volume_A3": 13.7, "largest_move_of_the_host_A": 0.19, "guest_Bader_charge_e": 0.11}}, {"form": "in place of Ru, 1.1 Å from the plane", "such_places_per_nm2": 1.89, "r²SCAN": {"site_without_the_guest": {"neighbours": "1 N at a mean 2.23 Å, 1 Si at a mean 2.38 Å and 9 Ru at a mean 2.69 Å", "Voronoi_volume_A3": 13.0}, "guest_to_neighbours_A": {"N": [2.24], "Si": [2.31], "Ru": [2.51, 2.59, 2.62, 2.7, 2.7, 2.75, 2.76, 2.77, 2.79]}, "guest_Voronoi_volume_A3": 12.9, "largest_move_of_the_host_A": 0.06, "guest_Bader_charge_e": 0.1}}, {"form": "in place of Ru, 1.0 Å from the plane (the tightest site)", "such_places_per_nm2": 1.89, "r²SCAN": {"site_without_the_guest": {"neighbours": "1 N at a mean 2.09 Å, 1 Si at a mean 2.44 Å and 9 Ru at a mean 2.68 Å", "Voronoi_volume_A3": 12.8}, "guest_to_neighbours_A": {"N": [2.02], "Si": [2.34], "Ru": [2.54, 2.6, 2.61, 2.66, 2.7, 2.72, 2.75, 2.82, 2.86]}, "guest_Voronoi_volume_A3": 12.7, "largest_move_of_the_host_A": 0.09, "guest_Bader_charge_e": 0.19}}], "cohesion": {"method": "The cell is parted between its two materials by 13 Å of vacuum, with a dipole correction, and relaxed. The change in the work of separation is the guest's energy on the faces less that in its lowest form at the interface (Rice and Wang's measure), so a positive one strengthens it and a negative one embrittles it. This is ideal brittle parting, with no plasticity, and it matters only as far as the guest gathers there. r²SCAN relaxed 5 of the potential's forms on the faces. The two materials stay joined at the cell's second interface.", "lab_check": "This sort missed its lab check, of the sign of a guest's effect on adhesion. With the guest in the lowest form that counted on either face, r²SCAN (in some cases r²SCAN+rVV10) had the right sign in 12 of 13 cases where it lowers a measured adhesion, and in 6 of 11 where it raises one (3 of 11 before we found values on oxides' faces unsound, and stopped counting them). With the guest kept on the wire's face those were 9 of 13 and 9 of 11. Most of the measurements are loose, and a bare face can be far more reactive than a real one.", "doubts": ["Some of these results are doubtful; see the notes after them."], "with_the_guest_on_the_face_of_the_wire": {"form": "in place of Ru, in the outermost plane of the face of Ru", "r²SCAN": {"site_without_the_guest": {"neighbours": "9 Ru at a mean 2.66 Å"}, "guest_to_neighbours_A": {"Ru": [2.66, 2.66, 2.67, 2.72, 2.72, 2.72, 2.72, 2.73, 2.73]}, "largest_move_of_the_host_A": 0.05, "guest_Bader_charge_e": 0.01, "change_in_work_function_eV": -0.02}, "change_in_work_of_separation_eV_per_guest": {"r²SCAN": 0.01, "PBEsol": 0.0, "RPBE": 0.0}, "at_this_coverage": {"r²SCAN": {"J_m2": 0.0, "percent_of_the_clean_work": 0.0}}}, "with_the_guest_on_the_face_of_the_other_material": {"form": "added, in the outermost plane of the face of Si3N4", "r²SCAN": {"guest_to_neighbours_A": {"N": [1.94, 2.0], "Si": [2.3, 2.82, 2.87]}, "largest_move_of_the_host_A": 0.4, "guest_Bader_charge_e": 0.58, "change_in_work_function_eV": -0.07}, "change_in_work_of_separation_eV_per_guest": {"r²SCAN": 0.51, "PBEsol": 0.57, "RPBE": 0.64}, "at_this_coverage": {"r²SCAN": {"J_m2": 0.05, "percent_of_the_clean_work": 2.0}}}, "notes_on_the_results": {"doubts": ["So its faces are metastable, and the value of a guest that disturbs them is unsure by up to about 0.7 eV.", "The bare Si3N4 is rough and soft. "]}}, "structure": {"about": "The lowest form at the interface, relaxed in r²SCAN, in Å, from the guest outwards. The interface is normal to z.", "cell": [[13.522, 0.0, 0.0], [-6.761, 11.71, 0.0], [0.0, 0.0, 24.551]], "atoms": "Cu 0.00 0.00 0.00; Ru 1.30 2.25 -0.04; Ru 1.31 -0.71 -2.15; Ru -1.38 -0.71 -2.15; Ru -1.51 -2.18 -0.05; Ru -0.02 1.60 -2.16; Ru -2.69 0.12 -0.06; Ru 1.26 -2.39 -0.11; Ru -1.35 2.35 -0.07; Ru 2.75 0.00 0.01; Si 1.65 -1.34 1.98; N 0.90 2.07 1.99; N -1.54 -1.77 2.00; Si 0.36 1.10 3.29; N 1.09 -0.50 3.37; N -1.40 0.84 3.21; Ru -0.11 -3.07 -2.11; N 0.98 -2.99 2.03; Ru 2.68 1.59 -2.08; Ru -2.73 1.64 -2.11; Si -0.80 -3.32 1.99; Si -2.05 -0.80 3.30; N 3.36 -1.49 1.90; Ru -0.03 0.06 -4.24; Si 1.91 3.45 2.00; Ru 3.95 -2.27 -0.01; Ru 3.98 -0.77 -2.17; Ru 2.68 -3.05 -2.18; Ru -2.78 -3.06 -2.07; Ru -4.08 -0.71 -2.11; Ru 1.37 3.93 -2.11; N -3.59 2.24 1.99; Ru -3.97 2.48 -0.04; Si -2.49 2.23 3.29; Ru -1.38 3.96 -2.12; Ru -0.09 -4.70 0.05; Ru 4.10 2.35 0.03; Ru 0.10 4.77 -0.11; Ru -4.19 -2.31 0.01; Ru 1.30 -2.28 -4.26; Ru -1.40 -2.29 -4.25; Ru 2.67 0.06 -4.27; Ru -2.74 0.07 -4.25; Ru 1.34 2.40 -4.25; Ru -1.38 2.41 -4.25; Si -1.02 4.57 1.98; N -3.81 -0.63 3.38; N -1.47 3.67 3.38; N 0.86 1.90 4.78; Si 1.58 -1.43 4.78; Si -4.80 -0.70 1.99; Si 1.98 -4.48 1.95; N 0.74 4.82 2.03; N -1.60 -1.64 4.78; Ru 2.72 -4.59 -0.21; Ru 5.36 0.01 -0.22; Ru -2.81 -4.64 0.03; Ru 2.77 4.72 0.06; Ru -5.49 0.17 -0.11; Ru -2.69 4.82 -0.01; N -1.37 -4.17 3.40; N 2.94 3.36 3.39; Si 4.35 -1.62 3.31; N 0.86 -3.05 4.78; Si -0.90 -3.25 4.81; Ru -1.42 -5.38 -2.06; Ru 1.30 -5.41 -2.16; N 5.22 2.23 1.89; Ru 4.02 3.94 -2.06; Ru 5.37 1.65 -2.17; N 3.34 -1.61 4.76; Ru -5.44 1.70 -2.12; Ru -4.07 4.00 -2.08; Si 1.91 3.32 4.81; Si -5.30 2.40 2.00; Si 5.83 0.58 1.95; N 0.87 -5.84 1.89; Ru -0.05 -4.62 -4.23; N -5.90 0.70 2.03; Si 0.37 1.04 6.20; Ru 4.04 -2.29 -4.27; N -3.43 2.27 4.78; Ru 4.02 2.41 -4.23; Ru -4.09 -2.27 -4.25; N 2.91 -4.48 3.42; N 1.10 -0.57 6.22; Ru -0.03 4.74 -4.25; Ru -4.08 2.43 -4.23; N 5.37 -0.22 3.42; N -1.39 0.85 6.20; Ru 5.37 -3.06 -2.09; Si 4.69 3.14 3.29; Ru -1.38 -0.73 -6.40; Ru 1.33 -0.73 -6.41; Si -2.10 -0.77 6.21; Ru -0.03 1.64 -6.40; Si -0.91 4.56 4.79; N 0.86 4.74 4.78; Ru 2.68 -4.62 -4.25; Ru -2.73 -4.62 -4.24; N -3.49 -5.57 1.89; Si -4.85 -0.59 4.79; Ru 5.37 0.06 -4.24; Si 1.89 -4.48 4.81; Ru 2.69 4.74 -4.23; Ru -5.43 0.08 -4.25; Si -2.44 -5.57 3.29; Ru -2.73 4.75 -4.26; N 5.37 -3.06 3.25; Si -2.44 2.27 6.21; Ru -0.03 -3.05 -6.38; Ru 6.73 -0.72 -2.17; Ru 2.67 1.63 -6.39; Ru 4.08 -5.41 -2.17; Ru 6.77 -2.22 -0.02; Ru 5.39 -4.68 -0.02; Ru -2.76 1.63 -6.38; Ru -5.43 4.83 0.03; Ru -6.83 2.50 0.06; N -3.86 -0.60 6.23; Si 4.64 -4.66 3.31; N 5.14 2.28 4.77; N -1.41 3.71 6.23; N -5.74 3.34 3.40; Si -5.18 2.47 4.81; Ru 2.66 -3.05 -6.41; Ru -2.74 -3.06 -6.40; N -1.40 -4.10 6.25; Ru 4.01 -0.71 -6.42; Si 5.87 0.67 4.82; N -5.89 0.85 4.79; Ru 1.31 3.97 -6.39; N 2.90 3.30 6.25; Ru -4.11 -0.72 -6.40; Ru -1.39 3.99 -6.41; Si 4.33 -1.63 6.20; N 5.03 -5.58 1.90; N 0.88 1.88 7.65; Si 1.58 -1.44 7.66; N -1.63 -1.64 7.65; N -3.42 -5.53 4.77; Ru -6.77 3.98 -2.06; N 2.89 -4.50 6.25; N 7.72 -2.10 1.90; N 5.36 -0.19 6.25; Ru 5.38 -4.60 -4.28; Ru 6.71 -2.28 -4.28; N 0.86 -3.06 7.70; Ru -6.79 2.43 -4.23; Si 4.65 3.13 6.21; Si 7.12 -2.89 3.31; Ru -5.45 4.75 -4.24; Si -0.90 -3.25 7.70; Ru -0.01 0.08 -8.46; Ru -1.39 -5.38 -6.40; Ru 1.32 -5.40 -6.42; N 3.34 -1.61 7.64; Ru 5.37 1.62 -6.42; Ru 4.01 3.96 -6.40; Ru -5.44 1.62 -6.39; Ru -4.09 3.97 -6.40; Si 1.91 3.32 7.70; Si -2.43 -5.53 6.21; N -3.42 2.30 7.65; N 5.37 -3.06 6.19; Si -6.41 4.96 3.29; Ru 8.05 -3.00 -2.17; Ru 6.71 -5.39 -2.18; Ru -2.75 0.04 -8.47; Ru 5.37 -3.06 -6.42; Ru -1.41 2.43 -8.47; N 5.14 -5.54 4.76; Ru -1.38 -2.30 -8.55; Si -0.89 4.56 7.66; Ru 2.66 0.09 -8.57; Ru 1.34 2.43 -8.54; Ru 1.34 -2.26 -8.60; Si 4.65 -4.67 6.20; N -5.66 3.33 6.25; N 0.87 4.75 7.70; Si -4.86 -0.58 7.66; Si 1.90 -4.48 7.69; Si 0.37 1.03 9.08; N 1.09 -0.59 9.09; N 7.63 -2.02 4.76; N -1.39 0.85 9.11; Ru 8.04 -4.58 -0.22; Ru 4.03 -5.41 -6.42; Ru 6.74 -0.72 -6.41; Si -2.11 -0.77 9.08; Ru -8.15 4.75 -0.06; N 5.13 2.27 7.65; N -5.89 5.79 4.77; Si -5.18 2.47 7.70; N 7.83 -4.47 3.42; Si -2.43 2.28 9.08; Ru 0.02 -4.60 -8.52; Si 5.87 0.66 7.69; Ru 3.98 -2.25 -8.57; N -5.90 0.85 7.70; Ru 4.03 2.39 -8.55; Ru -4.07 -2.28 -8.57; Ru -4.11 2.42 -8.54; Ru -0.06 4.77 -8.59; Si 7.13 -2.87 6.20; N -3.87 -0.58 9.09; N -1.39 3.71 9.09; N -8.15 4.75 3.19; Ru 2.67 -4.59 -8.49; Si 8.30 -5.27 1.95; N -3.42 -5.51 7.65; Ru 5.39 0.05 -8.48; Ru -2.76 -4.62 -8.55; N -1.40 -4.10 9.14; Ru 2.63 4.79 -8.52; Ru -6.78 3.96 -6.40; N 2.90 3.31 9.14; Ru -2.75 4.74 -8.57; Ru -5.44 0.04 -8.59; Si 4.33 -1.63 9.07; Si -6.39 4.94 6.21; Ru 8.08 -4.61 -4.25; Ru -8.15 4.75 -4.28; N 2.90 -4.49 9.14; N 5.37 -0.20 9.14; Ru -1.37 -0.75 -10.49; Ru -0.01 1.67 -10.49; Si 4.66 3.13 9.09; N 0.88 1.92 10.49; N -1.60 -1.65 10.49; N 5.13 -5.54 7.64; Ru 6.71 -5.41 -6.41; Ru 1.31 -0.70 -10.65; Ru 8.08 -3.05 -6.42; Si 1.55 -1.46 10.55; Si -2.43 -5.53 9.09; Ru -2.79 1.63 -10.49; N 7.64 -2.02 7.64; N 5.37 -3.06 9.09; N 7.86 -4.48 6.25; Si 8.34 -5.36 4.82; Ru -0.01 -3.06 -10.59; Ru 9.46 -5.41 -2.17; N 3.31 -1.65 10.47; Ru 2.66 1.74 -10.67; Ru 5.37 -4.66 -8.57; N 0.85 -3.08 10.68; Ru 6.76 -2.25 -8.57; Si -0.92 -3.26 10.62; Ru -6.81 2.36 -8.52; Ru -5.43 4.77 -8.55; Si 4.65 -4.67 9.07; N -5.88 5.79 7.65; N -5.67 3.33 9.14; N -3.45 2.28 10.49; N -8.15 4.75 6.19; Si 1.93 3.31 10.62; Ru 4.00 -0.62 -10.62; Ru 1.30 3.99 -10.59; Ru -2.65 -3.10 -10.67; Ru -4.08 -0.72 -10.65; Ru -1.40 3.96 -10.65; Ru 2.67 -3.09 -10.71; Si -0.86 4.55 10.55; Si -4.86 -0.54 10.55; Si 1.92 -4.46 10.61; N 0.89 4.75 10.68; Ru -1.31 -5.38 -10.51; Si 7.13 -2.87 9.07; N 5.18 2.24 10.49; Ru 3.97 4.03 -10.51; N 1.08 -0.53 11.87; Si 0.40 1.02 11.89; N -1.39 0.85 11.89; Ru -5.46 1.61 -10.59; Ru 1.31 -5.41 -10.69; Ru 5.36 1.64 -10.69; Si -5.18 2.50 10.62; Si -2.14 -0.79 11.89; Ru -4.18 3.91 -10.67; Si 5.88 0.64 10.61; Si -6.39 4.94 9.09; Ru 5.37 -3.05 -10.54; N -5.91 0.87 10.68; Si -2.43 2.32 11.89; N -3.47 -5.54 10.49; N -3.82 -0.60 11.87; N -1.43 3.68 11.87; Si 8.34 -5.34 7.69; Ru 3.95 -5.46 -10.62; Ru 8.05 -4.63 -8.48; Ru 9.43 -5.39 -6.42; Ru 6.69 -0.70 -10.71; Ru -8.15 4.75 -8.51; Si 4.26 -1.68 11.90; N 2.95 3.11 12.04; N -1.60 -4.04 12.04; N 7.85 -4.48 9.14; N 5.19 -5.55 10.47; N 7.62 -1.97 10.47; N -8.15 4.75 9.11; Ru -6.82 3.90 -10.51; N 2.96 -4.44 12.05; Si 4.72 3.02 11.95; N 5.38 -0.28 12.05; N 5.37 -3.05 11.85; N -5.88 5.85 10.49; Si -2.56 -5.53 11.95; Si 4.73 -4.70 11.90; N -5.52 3.48 12.04; Ru 8.16 -3.09 -10.62; Ru 6.75 -5.37 -10.71; Si 7.12 -2.78 11.90; Si -6.32 5.05 11.95; Si 8.32 -5.34 10.61; N 7.77 -4.45 12.05; N -8.15 4.75 11.88; Ru 9.44 -5.39 -10.69"}, "run_times": ["relaxations with the learned potential PET-MAD, which propose the guest's sites, 3 runs (96 to 318 atoms): 236 to 665 s each on 16 vCPUs (AMD EPYC).", "r²SCAN relaxation, 3 runs (96 to 97 atoms): 80 to 276 s each on 8 vCPUs (AMD EPYC).", "r²SCAN single point, with a search for lower electronic states, in the DFT code, 2 runs (96 atoms): 664 to 1,119 s each on 8 vCPUs (AMD EPYC).", "PBEsol stresses of the perfect crystal, for its lattice, in the DFT code (2 atoms): 13 s on 16 vCPUs (AMD EPYC).", "PBEsol single point, with a search for lower electronic states, in the DFT code, 2 runs (96 atoms): 550 to 578 s each on 8 vCPUs (AMD EPYC).", "RPBE stresses of the perfect crystal, for its lattice, in the DFT code (2 atoms): 13 s on 16 vCPUs (AMD EPYC).", "RPBE single point, with a search for lower electronic states, in the DFT code, 2 runs (96 atoms): 554 to 588 s each on 8 vCPUs (AMD EPYC, Intel Xeon).", "r²SCAN relaxation (318 atoms): 439 s on 16 vCPUs (Intel Xeon).", "r²SCAN relaxation, 14 runs (318 to 319 atoms): 16 to 43 s each on one H200.", "r²SCAN single point, with a search for lower electronic states, in the DFT code, 10 runs (318 atoms): 98 to 161 s each on one H200.", "PBEsol single point, with a search for lower electronic states, in the DFT code, 4 runs (318 atoms): 55 to 87 s each on one H200.", "RPBE single point, with a search for lower electronic states, in the DFT code, 4 runs (318 atoms): 68 to 88 s each on one H200.", "r²SCAN relaxation (319 atoms): 92 s on one H100.", "r²SCAN single point, with a search for lower electronic states, in the DFT code (319 atoms): 187 s on one H100.", "PBEsol single point, with a search for lower electronic states, in the DFT code (319 atoms): 112 s on one H100.", "RPBE single point, with a search for lower electronic states, in the DFT code (319 atoms): 90 s on one H100."]}